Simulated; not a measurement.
{"formula": "As2Te3", "space_group": "R-3m", "property": "pair of antisites", "of": {"defect": "As and Te on each other's sites", "charge": 0}, "method": {"name": "r²SCAN+rVV10 supercell, relaxed in a fixed cell", "program": "dft", "known_error": "It wasn't checked against measurement; in seven tests a larger cell changed it by up to 0.34 eV, and may change it by more where the two atoms aren't neighbours or leave their sites."}, "notes": ["Two nearby atoms of unlike elements, from among As and Te, were exchanged in a supercell of 60 atoms that repeats every 12.1 Å, and all atoms were relaxed in the fixed cell.", "Only the neutral defect was calculated, though in a crystal with a gap a charged one may cost less.", "An element's sites are numbered in the order in which the structure lists them.", "The values leave out spin–orbit coupling.", "The remaining notes are on the crystal's structure and ground state.", "A real form can lie above another if it is made at high pressure or temperature. DFT can also misrank two forms, as r²SCAN puts rutile above anatase, and hcp Co above bcc."], "caution": "The crystal's structure or ground state is in some doubt; see the notes after the results.", "values": {"energy_to_exchange_two_nearby_atoms_eV": 0.55}, "structure": {"cell": {"a": 4.048, "c": 29.965}, "sites": [["As", "6c", 0, 0, 0.3949], ["Te", "3a", 0, 0, 0], ["Te", "6c", 0, 0, 0.2188]], "relaxed_in": "r²SCAN+rVV10", "starting_structure": "a calculated one from the Materials Project"}, "ground_state": {"method": "r²SCAN+rVV10", "program": "dft", "energy_above_hull_meV_per_atom": 17, "magnetic_order": "none"}, "notes_on_the_results": {"notes": ["The cheapest pair is As–Te2 (2.83 Å), whose exchange takes 0.55 eV.", "The mean distance to the atoms that were nearest to each site goes from 2.90 to 3.03 Å with Te on As's site (5 Te and 1 As, which end at 2.77 to 3.22 Å) and from 2.83 to 2.63 Å with As on Te2's site (1 Te and 2 As, which end at 2.55 to 2.77 Å).", "The crystal's gap in r²SCAN+rVV10 is 0.30 eV, and the swap leaves no level deep in it, and no free electrons or holes.", "A learned potential (PET-OMat) gave DFT its first guesses, and found no other low minimum by pushing the atoms around this pair, leaving aside any in which it goes back. Also relaxed: As–Te1 (2.98 Å), 0.10 eV higher.", "The remaining notes are on the crystal's structure and ground state.", "The crystal lies 17 meV per atom above another structure of this formula, a measured one (COD 9017478) in space group C2/m, whose strongest bonds, judged by their lengths, form chains.", "In r²SCAN+rVV10, a gap as narrow as this crystal's is often half the real one, or less."]}, "run_times": {"this_property": ["The learned potential PET-OMat, relaxations of a supercell with an antisite pair (60 atoms, 2 defect positions): 26 s on 16 vCPUs (Intel Xeon).", "r²SCAN+rVV10 relaxation in a fixed cell, 3 runs (60 atoms, 8 k-points): from 1.8 min (8 steps) to 3.2 min (10 steps) on 16 vCPUs (AMD EPYC), summing to 7.5 min.", "r²SCAN+rVV10 single point, 7 runs (60 atoms): from 84 s to 1.8 min (both of those: 8 k-points, spin-polarised) on 16 vCPUs (AMD EPYC), summing to 11 min.", "r²SCAN+rVV10 single point, 2 runs (5 atoms): 9 s (96 k-points) and 17 s (324 k-points) on 4 vCPUs (AMD EPYC).", "Together these used 5.2 vCPU-hours.", "Its runs, timed or not, include those on the perfect crystal."]}}